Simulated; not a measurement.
{"material": "amorphous Ge₁₂As₇S₈₁", "nominal_atomic_percent": {"As": 7.0, "Ge": 12.0, "S": 81.0}, "how_its_cells_were_made": "A learned potential (a NEP) cooled 6 melts of about 100 atoms (starting temperature 1200 K) at 0.7 K/ps, under 0.3 GPa, and another, PET-MAD, annealed them. VASP, in r²SCAN+rVV10 without spin, then relaxed each glass's atoms and volume at 0 K. The melts were cooled under a load, which was chosen to bring six trial glasses near their measured densities. So fast a quench leaves more disorder than a real glass has, and the composition may really crystallise or unmix.", "cell": "Number 5 of 6. One cell's values scatter about the glass's.", "atoms_in_the_cell": {"As": 6, "Ge": 12, "S": 79}, "structure": {"method": "A learned potential's quench, last relaxed in r²SCAN+rVV10 by our DFT code.", "cubic_cell_side_angstrom": 13.794, "positions_angstrom": {"As": [[0.02, 1.22, 1.34], [2.63, 11.24, 0.65], [3.44, 8.0, 1.54], [0.38, 12.29, 8.67], [4.02, 3.65, 3.15], [7.92, 12.59, 0.52]], "Ge": [[8.5, 4.41, 7.41], [11.39, 2.89, 13.52], [5.42, 1.27, 0.91], [10.77, 6.96, 3.19], [11.5, 4.42, 5.51], [5.03, 4.18, 8.45], [10.45, 9.16, 1.3], [8.13, 11.6, 10.18], [0.11, 2.02, 11.71], [9.65, 5.6, 9.84], [9.08, 8.5, 11.9], [2.86, 6.69, 8.54]], "S": [[9.23, 3.52, 13.73], [7.01, 0.78, 6.29], [9.72, 12.16, 1.92], [7.25, 0.48, 1.93], [9.16, 6.49, 7.85], [0.61, 0.34, 13.09], [2.32, 4.93, 2.19], [8.52, 8.83, 0.22], [4.79, 11.91, 3.62], [11.2, 13.08, 10.26], [9.5, 3.44, 5.65], [5.44, 1.12, 4.99], [3.08, 11.05, 2.97], [1.34, 9.82, 10.74], [7.48, 9.54, 10.74], [0.1, 11.46, 10.78], [11.3, 8.73, 11.57], [0.82, 7.35, 7.91], [8.91, 3.52, 9.41], [8.58, 13.73, 5.25], [11.87, 6.78, 11.99], [11.54, 6.63, 5.24], [3.12, 4.72, 7.46], [0.97, 1.95, 9.62], [12.78, 13.62, 5.34], [8.47, 6.35, 11.56], [9.16, 13.67, 12.74], [8.0, 11.84, 4.72], [3.38, 10.03, 8.24], [11.69, 2.23, 11.43], [11.6, 11.98, 5.03], [4.42, 8.27, 8.08], [3.35, 6.05, 10.65], [8.44, 10.56, 6.27], [3.59, 1.38, 12.07], [3.25, 10.44, 10.27], [5.95, 4.14, 2.06], [11.99, 7.52, 1.38], [2.93, 6.0, 0.56], [11.12, 11.24, 0.76], [11.54, 1.21, 1.17], [7.78, 13.54, 11.24], [4.67, 8.54, 13.51], [6.74, 10.43, 7.37], [6.78, 6.32, 4.31], [13.41, 9.42, 4.33], [10.33, 11.23, 9.94], [5.26, 2.08, 9.22], [1.46, 8.96, 5.06], [4.82, 6.83, 4.84], [5.81, 3.36, 0.17], [13.17, 4.2, 0.28], [6.69, 12.11, 8.56], [0.66, 3.54, 4.7], [6.4, 4.3, 6.71], [4.23, 13.28, 5.15], [0.67, 4.07, 12.45], [9.19, 5.42, 0.66], [12.21, 13.48, 8.54], [11.86, 5.85, 10.17], [9.47, 5.19, 2.72], [4.71, 10.58, 13.66], [0.71, 13.33, 4.19], [5.31, 5.72, 10.1], [12.36, 10.32, 5.93], [4.92, 2.64, 11.22], [1.61, 9.29, 0.8], [6.54, 7.3, 2.49], [5.01, 8.83, 4.9], [1.26, 7.09, 5.89], [12.82, 4.11, 7.32], [12.58, 3.4, 3.81], [9.78, 8.96, 3.41], [6.24, 9.2, 3.12], [3.63, 1.63, 2.22], [0.08, 12.93, 2.3], [0.28, 2.67, 6.49], [4.73, 13.73, 13.05], [1.88, 0.18, 9.24]]}}, "density": {"method": "The volume that VASP's r²SCAN+rVV10 gave after the learned potential's quench.", "known_error": "It was about 4% under the measured density in 32 chalcogenide glasses and films.", "g_per_cm3": 2.44}, "thermal_conductivity": {"method": "Calculated by the harmonic theory of Allen and Feldman, in r²SCAN+rVV10 without spin, by our plane-wave PAW DFT code. That relaxed the cell's atoms again at its volume, to 0.003 eV/Å, and found its force constants by perturbation theory, at 300 eV and Γ. They were interpolated to 4×4×4 wavevectors, with the long-ranged forces of the Born charges. A mode's diffusivity sums its couplings to the others by the heat flux, and we gave that sum's delta function a Gaussian's standard deviation of 0.65 meV, which is four spacings of the lower half of the modes. The modes have Bose–Einstein statistics, and the structure is frozen at every temperature. Anharmonicity, the long free paths of sound waves, any electrons' heat and a film's interfaces are left out.", "known_error": "It usually reads low, and it failed its check on changes. For about 35 chalcogenide glasses and films at room temperature, it gave a median of about 0.75 of the measured value, and 0.6 to 1.15 for eight in ten. Most bulk selenides read about 0.7, as did Ge₂Sb₂Te₅, the best-measured film, while one laboratory's films and two Te-rich glasses mostly read high. It followed the changes among bulk Ge–Ga–Se glasses, but among like tellurides it did worse than assuming none. Other temperatures are unchecked, and many such glasses soften or crystallise below 600 K.", "at_300_k_w_per_m_k": 0.163, "along_x_y_and_z_at_300_k_w_per_m_k": [0.124, 0.185, 0.18], "by_temperature_w_per_m_k": {"100 K": 0.142, "150 K": 0.153, "200 K": 0.158, "250 K": 0.161, "300 K": 0.163, "400 K": 0.165, "500 K": 0.166, "600 K": 0.167}}, "dielectric_response": {"method": "Perturbation theory in r²SCAN+rVV10 by our DFT code, on one shifted k-point, with the ions' part from the harmonic modes at Γ. One soft mode can dominate that part in a cell.", "known_error": "These weren't checked against measurements, and defect levels in a quenched cell's gap can inflate them. In 99 chalcogenide cells the electronic constant was a median 6% above that of a method in VASP, and the static one 9%.", "electronic_dielectric_constant": 4.71, "static_dielectric_constant": 5.64, "mean_born_charges_e": {"As": 1.51, "Ge": 2.37, "S": -0.48}}, "run_times": ["r²SCAN+rVV10 relaxation, perturbation theory with a field and Allen–Feldman sums in our DFT code (97 atoms): 458 s on 16 vCPUs (AMD EPYC)."]}